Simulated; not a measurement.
{"formula": "ScMnAsO", "space_group": "P4/nmm", "property": "surface energy and band edges", "of": {"face": "(1 0 0)", "termination": "ScMnAsO, with ScMnAsO at 1.90 Å beneath it as cut"}, "method": {"name": "r²SCAN on a slab, with HSE06 for the band edges that are marked so", "program": "dft", "known_error": "Magnets with a gap are untested, and on ten faces of other crystals ionisation energies were on average 0.8 eV too low in r²SCAN and 0.4 eV off in HSE06, and up to 1.7 and 1.1 too low."}, "notes": ["The slab was started in the crystal's magnetic order, and no other was tried at the face.", "The band edges given are the crystal's own.", "The surface stress is rough: in our test on one face of a metal, it went from 0.8 to 1.9 N/m with the mesh and the thickness.", "The moments are sizes, for each element's outermost atoms, however deep those lie. Each is within a sphere whose radius is about 0.4 of its atom's shortest bond, so a change in that bond at the face changes the value by that alone.", "The cut breaks 12.3 Sc–As (3.19 Å), 6.2 Mn–As (2.49 Å) and 6.2 Sc–O (2.12 Å) bonds per nm², besides 6.2 Mn–Mn (2.69 Å) contacts, for the two new faces together.", "The slab's atoms weren't shaken in DFT, so any distortion that orders the orbitals at the face may have been missed. In our tests with a U on six faces whose ions have a choice of orbitals, shaking lowered two surface energies, by 12 and 23%.", "The slab is bare and stoichiometric. A learned potential (PET-OMat) chose its cut and starting positions, from which r²SCAN relaxed it, with its middle held. A reconstruction may have been missed.", "The remaining notes are on the crystal's structure and ground state.", "r²SCAN can choose the wrong magnetic order, or give one to a crystal that really has none."], "caution": "Some of these results are doubtful; see the notes after them.", "values": {"surface_energy_J_per_m2": 1.1, "ionisation_energy_eV": 3.78, "electron_affinity_eV": 3.37, "ionisation_energy_hse06_eV": 4.13, "electron_affinity_hse06_eV": 3.17, "work_function_eV": 3.33, "gap_at_face_eV": 0.0, "tensile_surface_stress_averaged_over_directions_N_per_m": -0.3, "outer_atoms_move_out_from_slab_middle_A": {"Sc": -0.43, "Mn": 0.28, "As": 0.21, "O": -0.24}, "moment_within_spheres_of_topmost_atoms_μB": {"Mn": 3.9}, "their_moment_within_spheres_in_the_crystal_μB": {"Mn": 3.66}}, "structure": {"origin_choice": 2, "cell": {"a": 3.8, "c": 8.543}, "sites": [["Sc", "2c", 0.25, 0.25, 0.3907], ["Mn", "2a", 0.75, 0.25, 0], ["As", "2c", 0.25, 0.25, 0.8108], ["O", "2b", 0.75, 0.25, 0.5]], "relaxed_in": "r²SCAN", "starting_structure": "a calculated one from the Open Quantum Materials Database", "slab": {"atoms": 40, "thickness_A": 19.0, "surface_cell": {"a": 3.8, "b": 8.54, "gamma": 90.0}}}, "ground_state": {"method": "r²SCAN", "program": "dft", "energy_above_hull_meV_per_atom": 99, "magnetic_order": "antiferromagnetic"}, "notes_on_the_results": {"notes": ["The slab has no gap. That may be because its faces have states of their own, but also because its d or f electrons have filled other orbitals than in the crystal, so all its values are doubtful.", "HSE06 was run on a mesh that is coarse for a slab with no gap, so its band edges are less sure.", "The surface stress isn't converged with thickness: a thinner slab gives -1.6 N/m.", "The remaining notes are on the crystal's structure and ground state.", "Without a U, the gap in r²SCAN of a compound with moments on an open d shell can be several times too narrow."]}, "run_times": {"this_property": ["The learned potential PET-OMat, first guess at the structure, which DFT may not use (8 atoms): 8 s on 4 vCPUs (AMD EPYC).", "The learned potential PET-OMat, screening and relaxations of candidate slabs, 4 runs (at most 96 atoms): from 24 s (1 face) to 3.7 min (12 faces) on 16 vCPUs, summing to 5.9 min.", "r²SCAN single point, 13 runs (spin-polarised): from 25 s (16 atoms, 144 k-points) to 21 min (96 atoms, 40 k-points, cell with vacuum) on 16 vCPUs (Intel Xeon), summing to 45 min.", "r²SCAN single point, 3 runs (8 atoms, spin-polarised): from 33 s (256 k-points) to 55 s (240 k-points) on 4 vCPUs (Intel Xeon), summing to 2.3 min.", "r²SCAN relaxation in a fixed cell, 6 runs (spin-polarised, cell with vacuum): from 92 s (64 atoms, 6 k-points, 7 steps) to 4.8 min (96 atoms, 6 k-points, 6 steps) on 16 vCPUs, summing to 17 min.", "r²SCAN relaxation in a fixed cell (96 atoms, 20 k-points, spin-polarised, cell with vacuum, 6 steps): 14 min on 32 vCPUs (Intel Xeon).", "HSE06 single point, 4 runs (spin-polarised): from 19 s (8 atoms, 64 k-points) to 8.8 min (64 atoms, 6 k-points, cell with vacuum) on 16 vCPUs, summing to 13 min.", "PBEsol+U single point (8 atoms, 18 k-points, spin-polarised): 8 s on 4 vCPUs (AMD EPYC).", "r²SCAN single point with band energies, 2 runs (8 atoms, bands at 1 k-point, spin-polarised): 17 s (64 k-points) and 23 s (144 k-points) on 4 vCPUs (Intel Xeon).", "Together these used 29 vCPU-hours.", "These runs were for 4 cuts of its faces together."]}}